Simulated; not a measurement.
{"formula": "YNiNpO6", "space_group": "P-31c", "property": "altermagnetism and spin splitting", "method": {"name": "r²SCAN+U (U = 2.4 eV on Ni and 1 eV on Np)", "program": "dft", "known_error": "Its classing of a given order agreed with a second analysis for all 137 antiferromagnets in our tests, so it is as sure as the calculated order and structure."}, "notes": ["These values belong to the calculated collinear order, which may well not be the real one, and another order would have others.", "The values leave out spin–orbit coupling.", "The remaining notes are on the crystal's structure and ground state.", "In our tests on oxides of divalent Mn or Ni, the gap in r²SCAN with a U was mostly too narrow, by up to 1.8 eV.", "With spin–orbit coupling a gap in r²SCAN+U is usually too narrow, so it needn't be nearer the real one than the gap without.", "r²SCAN+U can choose the wrong magnetic order, or give one to a crystal that really has none."], "caution": "The crystal's structure or ground state is in some doubt; see the notes after the results.", "values": {"is_altermagnet": false, "largest_spin_moment_within_a_sphere_μB": 1.67}, "structure": {"cell": {"a": 5.243, "c": 9.915}, "sites": [["Y", "2b", 0, 0, 0], ["Ni", "2c", "1/3", "2/3", 0.25], ["Np", "2d", "2/3", "1/3", 0.25], ["O", "12i", 0.0075, 0.3534, 0.6373]], "relaxed_in": "r²SCAN+U (U = 2.4 eV on Ni and 1 eV on Np)", "starting_structure": "a calculated one from the Alexandria database"}, "ground_state": {"method": "r²SCAN+U", "program": "dft", "energy_above_hull_meV_per_atom": 67, "magnetic_order": "antiferromagnetic", "kind_of_order_is_decided_in_this_method": false}, "notes_on_the_results": {"notes": ["In the calculated order, spins are parallel out to 5.24 Å, and opposed in all of the Ni–Ni pairs at 5.81 Å and in all at 7.82 Å. The real crystal's pattern can be another.", "It isn't an altermagnet, since an inversion takes one spin's atoms to the other's, which makes the two spins' bands the same at every k-point. None of the orders that were searched is one.", "The remaining notes are on the crystal's structure and ground state.", "The magnetic order is undecided, since the lowest states are too close to rank with confidence.", "The gap depends on the order: in r²SCAN+U and on the same k-points, another state, with a net moment of 2.0 μB per formula unit, has a gap that is 0.07 eV narrower."]}}